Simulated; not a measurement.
{"formula": "LaCuIn", "space_group": "P-62m", "property": "Raman spectrum", "method": {"name": "harmonic modes at Γ, from force constants by perturbation theory in r²SCAN", "program": "The DFT code, with our own scripts for the modes and their symmetries", "known_error": "In our tests on 8 metals, half of 23 measured Raman lines were met within 2.1%, but three were 13 to 15% off."}, "notes": ["The lines' areas aren't calculated.", "The k-points can move a metal's low modes far: in our tests a denser mesh raised one by half in one metal, and made a large imaginary one real in another."], "caution": "Some of these results are doubtful; see the notes after them.", "values": {"lines_allowed_by_symmetry": 10, "strongest_line_cm-1": null, "strongest_line_percent_of_area": null, "strongest_line_efficiency_1e-9_per_cm_per_sr": null, "total_efficiency_1e-9_per_cm_per_sr": null, "lines": [{"frequency_cm-1": 77, "symmetry": "E′", "kinetic_energy_and_motion": "La 56%, Cu 28%, In 17%"}, {"frequency_cm-1": 78, "symmetry": "E″", "kinetic_energy_and_motion": "La 93%"}, {"frequency_cm-1": 85, "symmetry": "A1′", "kinetic_energy_and_motion": "La 83%, In 17%"}, {"frequency_cm-1": 102, "symmetry": "E′", "kinetic_energy_and_motion": "In 57%, Cu 37%"}, {"frequency_cm-1": 102, "symmetry": "E″", "kinetic_energy_and_motion": "In 93%"}, {"frequency_cm-1": 115, "symmetry": "E′", "kinetic_energy_and_motion": "Cu 77%, La 19%"}, {"frequency_cm-1": 116, "symmetry": "E′", "kinetic_energy_and_motion": "Cu 73%, La 21%"}, {"frequency_cm-1": 128, "symmetry": "E′", "kinetic_energy_and_motion": "Cu 57%, In 42%"}, {"frequency_cm-1": 133, "symmetry": "E′", "kinetic_energy_and_motion": "La 54%, In 38%"}, {"frequency_cm-1": 139, "symmetry": "A1′", "kinetic_energy_and_motion": "In 83%, La 17%"}], "optical_modes_by_where_symmetry_allows_them": {"Raman": "2A1′ + 2E″", "infrared": "3A2″", "Raman and infrared": "6E′", "neither Raman nor infrared": "A1″ + 2A2′"}}, "structure": {"cell": {"a": 7.578, "c": 4.257}, "sites": [["La", "3f", 0.4182, 0, 0], ["Cu", "1a", 0, 0, 0], ["Cu", "2d", "1/3", "2/3", 0.5], ["In", "3g", 0.7598, 0, 0.5]], "relaxed_in": "r²SCAN", "starting_structure": "a calculated one from the Open Quantum Materials Database"}, "ground_state": {"method": "r²SCAN", "program": "dft", "energy_above_hull_meV_per_atom": 2, "magnetic_order": "none"}, "notes_on_the_results": {"notes": ["In r²SCAN the crystal has no gap, so any laser would be in resonance.", "A separate calculation of its harmonic spectrum, by frozen waves, found no imaginary mode at its own wavevectors."]}, "run_times": {"this_property": ["r²SCAN DFPT Γ-point phonons with their ground state (9 atoms, 588 k-points): 18 min on 16 vCPUs (AMD EPYC)."]}}